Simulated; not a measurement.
{"formula": "Li2Ba3Cd2As4", "space_group": "P-3m1", "property": "relaxed structure and formation energy", "method": {"name": "r²SCAN+rVV10", "program": "dft"}, "notes": ["A learned potential took the relaxation's first steps, and DFT finished it. No distortion of lower symmetry was looked for, except any that an order of spins or orbitals brings, so the crystal may be unstable against one.", "The hull is built from a list of measured and predicted phases of these elements, in the same method. Most of those were relaxed by a learned potential and then loosely by DFT, which in a few left the potential's cell as it was.", "A label such as Ba1 counts that element's sites, in the structure's order.", "The formation energy is relative to bcc Li, bcc Ba, hcp Cd and grey As.", "Our list of phases has no other structure of this formula, so none was compared."], "caution": "Some of these results are doubtful; see the notes after them.", "values": {"formation_energy_eV_per_atom": -1.014, "energy_above_hull_meV_per_atom": 28, "cohesive_energy_eV_per_atom": 3.27, "band_gap_eV": 0.66, "gap_is_direct": false, "least_direct_gap_eV": 0.68, "density_g_per_cm3": 5.31, "volume_Å3_per_atom": 27.03, "magnetic_order": "none", "dimensions_of_bonding": 3, "is_polar": false, "nearest_neighbours_Å": {"Li–As": 2.63, "Cd–As": 2.76, "Ba–As": 3.31}, "neighbours": {"Li": "3 As at 2.63 Å [LiAs₃ trigonal plane]", "Ba1": "6 As at 3.44 Å and 6 Li at 3.44 Å [BaAs₆ octahedron, angles 83 to 97°]", "Ba2": "6 As (3 at 3.31 and 3 at 3.45 Å) and 3 Li at 3.44 Å [BaAs₆ octahedron, angles 83 to 95°]", "Cd": "4 As (3 at 2.76 and 1 at 2.81 Å) and 3 Cd at 3.31 Å [CdAs₄ tetrahedron]", "As1": "4 Cd (3 at 2.76 and 1 at 2.81 Å) and 3 Ba at 3.31 Å", "As2": "3 Li at 2.63 Å and 6 Ba (3 at 3.44 and 3 at 3.45 Å)"}, "shortest_distances_of_other_pairs_Å": {"Ba–Cd": 3.85}, "lowest_mixture_of_other_formulas": [{"formula": "Li2BaCdAs2", "space_group": "P6_3mc", "share_of_atoms": 0.545, "formation_energy_eV_per_atom": -0.941, "structure_is_from": "our own calculations"}, {"formula": "Ba2CdAs2", "space_group": "Cmc2_1", "share_of_atoms": 0.455, "formation_energy_eV_per_atom": -1.164, "structure_is_from": "the Materials Project"}], "energy_above_that_mixture_meV_per_atom": 28}, "structure": {"cell": {"a": 4.563, "c": 16.489}, "sites": [["Li", "2d", "1/3", "2/3", 0.1346], ["Ba", "1a", 0, 0, 0], ["Ba", "2c", 0, 0, 0.2691], ["Cd", "2d", "1/3", "2/3", 0.5605], ["As", "2d", "1/3", "2/3", 0.3902], ["As", "2d", "1/3", "2/3", 0.8658]], "relaxed_in": "r²SCAN+rVV10", "before_relaxation": {"source": "a calculated one from the Alexandria database", "space_group": "P-3m1", "cell": {"a": 4.623, "c": 16.66}, "sites": [["Li", "2d", "1/3", "2/3", 0.1343], ["Ba", "1a", 0, 0, 0], ["Ba", "2c", 0, 0, 0.2685], ["Cd", "2d", "1/3", "2/3", 0.561], ["As", "2d", "1/3", "2/3", 0.3896], ["As", "2d", "1/3", "2/3", 0.8663]]}}, "notes_on_the_results": {"notes": ["With a gap as narrow as this crystal's, r²SCAN+rVV10 can put the wrong valley lowest, as it does in Ge.", "Through its 3 As, Li shares edges with 6 Ba, and corners with 6 Li (Li–As–Li 120°) and 6 Ba. Through its 6 As, Ba1 shares faces with 2 Ba, edges with 6 Li and 6 Ba, and corners with 6 Li and 12 Ba (Ba–As–Ba 135°). Through its 6 As, Ba2 shares a face with 1 Ba, edges with 3 Li, 6 Ba and 3 Cd, and corners with 3 Li, 6 Ba (Ba–As–Ba 135°) and 6 Cd. Through its 4 As, Cd shares edges with 3 Ba and 3 Cd, and corners with 6 Ba and 6 Cd (Cd–As–Cd 112°).", "No moments survive from a start with parallel spins.", "The band gap is indirect, from Γ to A. At their nearest, the two edges' k-points lie 0.19 Å⁻¹ apart. The least direct gap lies at Γ.", "At its size, the gap in r²SCAN+rVV10 is typically 20 to 40% too narrow, by our tests, and can be under half the real one."], "on_the_method": {"known_error": "On compounds with a large volume per atom in our tests, it missed measured formation enthalpies by 0.06 eV per atom and volumes by 1.7% on average. Its competing phases and elements may have used any of our builds. Put on one zero, their energies agreed within 0.13 meV per atom in nine of ten, but about one magnetic run in fifty ended in another state."}}, "run_times": {"relaxation_and_ground_state": ["The learned potential PET-MAD, first guess at the structure, which DFT may not use (11 atoms): 11 s on 4 vCPUs (AMD EPYC).", "r²SCAN+rVV10 single point, 3 runs (11 atoms): from 15 s (36 k-points, spin-polarised) to 33 s (256 k-points) on 4 vCPUs (Intel Xeon), summing to 76 s.", "r²SCAN+rVV10 relaxation (11 atoms, 98 k-points, 6 steps): 18 s on 16 vCPUs (Intel Xeon).", "r²SCAN+rVV10 single point with band energies (11 atoms, 98 k-points, bands at 70 k-points): 19 s on 16 vCPUs (Intel Xeon).", "r²SCAN+rVV10 single point with band energies (11 atoms, 98 k-points, bands at 8 k-points): 20 s on 4 vCPUs (Intel Xeon).", "Together these used 17 vCPU-minutes."]}}